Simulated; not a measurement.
{"formula": "BiScO3", "space_group": "R3c", "property": "doping limits", "method": {"name": "r²SCAN supercells of the charged native defects, at one k-point, corrected for their size, and set against HSE06's band edges", "program": "VASP 6.6.1, with our DFT code for the band edges and the permittivity, and pydefect 0.10.1 for the correction", "known_error": "Where two crystals' limits differed by 0.75 eV or more, the one with the lower value had reached the higher measured carrier density in 26 of 26 p-type pairs, mostly against three oxides, and 36 of 47 n-type ones, and in wide gaps the limits can be too hopeful by 0.7 eV or more."}, "notes": ["The limits are from vacancies of Bi, Sc and O; interstitial Bi, Sc and O; the antisites O on Sc, O on Bi, Sc on O, Bi on O and Bi on Sc. Net charges are in brackets, with any spin. With its electrons paired, each is taken at its usual charges, or, if it has none, at growing charges of both signs, up to one that is too great for it, and beyond 4 only as far as its ions' full charges lead. Unpaired electrons are tried where one of those states has a level for them. A listed state needn't be the defect's stable one anywhere in the gap, and at a high charge may include carriers that the host traps beside it. The supercell has 60 atoms, and its images lie 10.0 Å apart. There, at one mean-value k-point, away from Γ, VASP relaxed 83 defect structures with PBEsol, and then, with r²SCAN, each defect's best at each charge that it held. A relaxation stops, often at its first step in the second functional, once it is predicted to gain under 4 meV more in the first or 8 meV in the second, and that gain is counted. One that runs out of steps may have up to 50 meV left. The size correction (after Kumagai and Oba) uses a static permittivity of 26 to 40 by axis.", "A limit is the Fermi level at which the first of these native defects costs nothing, and says nothing of whether a dopant dissolves or is shallow.", "The remaining notes are on the crystal's structure and ground state.", "With spin–orbit coupling a gap in r²SCAN is usually too narrow, so it needn't be nearer the real one than the gap without."], "caution": "Some of these results are doubtful; see the notes after them.", "structure": {"cell": {"a": 5.756, "c": 14.423}, "sites": [["Bi", "6a", 0, 0, 0], ["Sc", "6a", 0, 0, 0.2148], ["O", "18b", 0.1013, 0.359, 0.2772]], "relaxed_in": "r²SCAN", "starting_structure": "a calculated one from the Materials Project"}, "values": {"host_band_gap_eV": 4.29, "p_type_limit_above_valence_band_eV": 1.19, "n_type_limit_below_conduction_band_eV": 1.43, "growth_for_these_limits": "the best for each doping"}, "ground_state": {"method": "r²SCAN", "program": "our DFT code", "energy_above_hull_meV_per_atom": 27, "magnetic_order": "none"}, "notes_on_the_results": {"notes": ["Aligned by the mean electrostatic potential, HSE06's valence-band top lies 0.51 eV below r²SCAN's, and its conduction-band bottom 0.20 eV above r²SCAN's, whose gap is 3.58 eV with the supercell's settings. These values leave out spin–orbit coupling, which narrows the ground state's gap by 0.46 eV. The chemical potentials are bounded by the crystal's competing phases, calculated in our DFT code with r²SCAN at 0 K, and by O₂ at 1000 K and 1 bar, with free energies from CODATA and the NIST-JANAF tables. Any lower form of its own formula is ignored. These energies put the crystal 27 meV per atom above its competing phases of other formulas, which is within the functional's error, so it is taken as level with them, which narrows the chemical potentials' range or fixes them.", "p-type limit: 1.19 eV, counted from the valence-band top into the gap. With the Fermi level there, Bi on Sc (2+) costs nothing. This is with chemical potentials, counted from the elements at 0 K, of −1.56 eV for Bi, −7.99 eV for Sc and −1.10 eV for O, in equilibrium with O₂ gas at 1000 K and 1 bar, solid Bi₂O₃ from the Materials Project and solid Sc₂O₃ from the Materials Project.", "In that growth, with the Fermi level at the valence-band top, the formation energies, in the order in which the donors would pin it, are −2.38 eV for Bi on Sc (2+), −1.59 eV for the O vacancy (2+), −0.62 eV for Bi on Sc (+, spin 1/2), −2.20 eV for Sc on O (5+), −2.06 eV for Bi on O (5+), −1.32 eV for interstitial Bi (5+), −0.98 eV for interstitial Sc (4+, spin 1/2), −0.39 eV for interstitial Sc (3+), −0.44 eV for interstitial Bi (4+, spin 1/2), −0.03 eV for Bi on O (4+, spin 1/2), 0.19 eV for interstitial Bi (3+), 0.75 eV for Sc on O (4+, spin 1/2), 2.07 eV for Bi on O (3+), 3.40 eV for Sc on O (3+), 1.18 eV for the O vacancy (+, spin 1/2), 4.13 eV for O on Sc (3+), 2.80 eV for interstitial Bi (2+, spin 1/2), 3.22 eV for interstitial Sc (2+, spin 1/2), 3.73 eV for O on Sc (2+, spin 1/2), 4.29 eV for O on Bi (2+, spin 1/2), 4.66 eV for Bi on O (2+, spin 1/2), 6.49 eV for Sc on O (2+, spin 1/2), 4.95 eV for O on Sc (+, spin 1), 5.11 eV for O on Bi (+), 6.83 eV for Bi on O (+) and 9.46 eV for Sc on O (+). Where a defect costs more at a greater charge, by these energies it never takes that charge with the Fermi level in the gap. For a lower form of Sc on O (+) and a lower form of Sc on O (3+) there is only a rough estimate from PBEsol, by which each would pin the Fermi level later. Bi on Sc (2+) has 6 O at 2.08 to 2.14 Å, where Sc had 6 O at 2.05 to 2.19 Å.", "n-type limit: 1.43 eV, counted from the conduction-band bottom into the gap. With the Fermi level there, the Bi vacancy (3−) costs nothing. This is with chemical potentials, counted from the elements at 0 K, of 0.00 eV for Bi, −6.43 eV for Sc and −2.14 eV for O, in equilibrium with elemental Bi, solid Bi₂O₃ from the Materials Project and solid Sc₂O₃ from the Materials Project.", "In that growth, with the Fermi level at the conduction-band bottom, the formation energies, in the order in which the acceptors would pin it, are −4.30 eV for the Bi vacancy (3−), −3.87 eV for the Sc vacancy (3−), −5.79 eV for O on Sc (5−), −2.23 eV for interstitial O (2−), −5.46 eV for O on Bi (5−), −3.34 eV for O on Sc (4−, spin 1/2), −3.04 eV for O on Bi (4−, spin 1/2), −1.46 eV for O on Bi (3−), −0.26 eV for O on Sc (3−), 0.83 eV for interstitial O (−, spin 1/2), 2.31 eV for O on Sc (2−, spin 1/2), 5.15 eV for O on Sc (−, spin 1), 5.16 eV for O on Bi (−), 5.46 eV for Bi on O (−) and 8.73 eV for Sc on O (−). For Sc on O (3−), Sc on O (2−), Bi on O (3−) and Bi on O (2−) there is only a rough estimate from PBEsol, by which each would pin the Fermi level later. Around the Bi vacancy (3−), its 6 nearest O (at first 2.26 to 2.56 Å away) move by 0.1 to 0.4 Å outwards.", "HSE06 often falls short in a gap this wide. DD-RSH-CAM, a hybrid whose exact exchange follows the crystal's screening in r²SCAN, puts the band edges 4.9 eV apart, by our DFT code and without spin–orbit coupling. In oxides that is often 0.5 eV or more too wide. With its edges in place of HSE06's, the same defects would give a p-type limit of 1.59 eV and an n-type limit of 1.62 eV. In our tests on four oxides and nitrides, published n-type limits lay within about 0.2 eV of DD-RSH-CAM's, and three p-type ones between the two hybrids'.", "O on Bi (3+) and O on Bi (2−) are left out, since each doesn't hold that charge here, and takes electrons from the valence band or from distant atoms. Whether a defect holds a charge was tested only in PBEsol or r²SCAN, so a state that is left out might be held with the Fermi level between r²SCAN's band edge and HSE06's. A hole or an electron in a wide orbital that is made of a band's own states is taken to move with that band's edge from r²SCAN to HSE06. The formation energies above include that change, which is 1.02 eV for O on Sc (3+).", "Another form of this crystal is 2 meV per atom lower, so this one may be unstable to a distortion that this supercell can't hold.", "The remaining notes are on the crystal's structure and ground state.", "Without spin–orbit coupling, a wide gap in r²SCAN of an oxide of Bi is typically within about 10% of the measured edge of absorption."]}, "run_times": {"this_property": ["Our DFT code, r²SCAN single point (10 atoms, 4×4×4 k-mesh): 10 s on 4 vCPUs (Intel Xeon).", "Our DFT code, HSE06 single point with band energies (10 atoms, 50 k-points, bands at 4 k-points): 23 s on 16 vCPUs (AMD EPYC).", "Our DFT code, r²SCAN single point with band energies (10 atoms, 5×5×5 k-mesh, bands at 4 k-points): 6 s on 4 vCPUs (AMD EPYC 9R45).", "Our DFT code, r²SCAN DFPT Γ-point phonons, permittivity and Born charges with their ground state (10 atoms, 4×4×4 k-mesh, further k-points of its own for the field's response): 18 s on 16 vCPUs (AMD EPYC).", "pydefect, finite-size charge corrections, 126 runs: 2 to 3 s each on 4 vCPUs, summing to 4.2 min.", "Our DFT code, r²SCAN DFPT permittivity and Born charges with their ground state (10 atoms, 4×4×4 k-mesh, further k-points of its own for the field's response): 18 s on 4 vCPUs (AMD EPYC).", "Our DFT code, RPA@r²SCAN dielectric matrix at one q-point with its ground state (10 atoms, 4 k-points, 1,238 empty bands, 150 eV screening cutoff): 11 s on 16 vCPUs (AMD EPYC).", "Our DFT code, DD-RSH-CAM single point (10 atoms, 50 k-points): 22 s on 16 vCPUs (Intel Xeon).", "Our DFT code, DD-RSH-CAM's screened stand-in single point with band energies (10 atoms, 50 k-points, bands at 4 k-points): 36 s on 16 vCPUs (Intel Xeon).", "Its runs, timed or not, include those on the perfect crystal, and any on an element, but not those behind its hull of competing phases."]}}